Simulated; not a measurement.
{"formula": "Ho6CoTe2", "space_group": "P-62m", "property": "magnetic moments under pressure", "method": {"name": "r²SCAN+rVV10, from cells of slightly less and more volume with the shape and atoms relaxed, at 0 K", "program": "our DFT code", "known_error": "In our tests of r²SCAN on three strongly magnetic metals, the net moment's fall with pressure was within 12% of the measured one in two of them, but three times too small in YFe₂, and in 29 crystals whose d ln m/d ln V was 1 or more, another meta-GGA found no magnetic order in half, and typically differed by a factor of two in the rest; none of those tests used our PAW files with 4f in the core."}, "notes": ["The values leave out spin–orbit coupling.", "The remaining notes are on the crystal's structure and ground state.", "Ho is calculated as trivalent, with its 4f electrons held in the core, so their moment and levels are left out. Its PAW file is pslibrary's, regenerated with an added f projector that was set by agreement with VASP.", "The ground state's values with spin–orbit coupling are our DFT code's without it, plus the changes that VASP finds in r²SCAN, since our DFT code can't add it with our PAW files that hold 4f electrons in the core.", "r²SCAN+rVV10 can give a metal moments that are too large, or that the real one lacks, and can choose the wrong order."], "caution": "Some of these results are doubtful; see the notes after them.", "values": {"log_moment_slope_with_log_volume": null, "hydrostatic_bulk_modulus_GPa": 64.1}, "structure": {"cell": {"a": 8.214, "c": 3.91}, "sites": [["Ho", "3f", 0.3986, 0, 0], ["Ho", "3g", 0.7652, 0, 0.5], ["Co", "1a", 0, 0, 0], ["Te", "2d", "1/3", "2/3", 0.5]], "relaxed_in": "r²SCAN+rVV10", "starting_structure": "a calculated one from the Materials Project"}, "ground_state": {"method": "r²SCAN+rVV10", "program": "our DFT code", "energy_above_hull_meV_per_atom": null, "magnetic_order_without_4f_moments": "ferromagnetic", "kind_of_order_is_decided_in_this_method": false}, "notes_on_the_results": {"notes": ["With 2% less and more volume (steps of 0.02 in ln V), and the shape and atoms relaxed, in the same magnetic order, the pressure changes by +1.33 and −1.23 GPa, which is a bulk modulus of 64.1 GPa. Each 1% of volume changes a by 0.30% and c by 0.39%.", "Its elastic constants didn't settle whether the structure is mechanically stable, and these results are for it with its symmetry kept.", "The remaining notes are on the crystal's structure and ground state.", "The magnetic order is undecided, since the lowest states are too close to rank with confidence.", "Its lanthanide's own metal may have a lower magnetic order or stacking than we have counted, which could raise the energy above the hull slightly."]}, "run_times": {"this_property": ["Our DFT code, r²SCAN+rVV10 relaxation in a fixed cell, 5 runs (9 atoms, 468 k-points, spin-polarised): from 45 s (1 step) to 96 s (3 steps) on 16 vCPUs (AMD EPYC), summing to 6.1 min."]}}